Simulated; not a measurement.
{"formula": "Li3CrF6", "space_group": "Pna2_1", "property": "effective masses", "method": {"name": "r²SCAN+U without spin–orbit coupling or phonons, as the bare bands' conductivity masses, averaged over each edge's carriers at 300 K", "program": "The DFT code and BoltzTraP2 26.3.1", "known_error": "Our tests don't cover masses that fail their checks, or that are from a gap under 0.1 eV."}, "notes": ["Carrier masses, by BoltzTraP2 on the DFT code's bands in r²SCAN+U without spin–orbit coupling, whose gap is 4.27 eV. They are averaged over the carriers in all of a band edge's valleys at 300 K, with one relaxation time. Below, k is in the reciprocal axes of the conventional cell. The figures in these notes are only a guide, and aren't given as values.", "Values are capped at 50 mₑ. A heavier mass is only rough, and the interpolation's noise can make it far too light.", "These masses can depend strongly on the U, and with the same U two codes differed by a quarter in one of our tests. Real carriers in such a crystal may hop as small polarons, which are left out.", "The remaining notes are on the crystal's structure and ground state.", "In our tests on five chlorides and bromides, the gap in r²SCAN with a U was up to 1.5 eV too narrow. We have tested no fluoride, whose gap may be several eV too narrow.", "r²SCAN+U can choose the wrong magnetic order, or give one to a crystal that really has none."], "caution": "Some of these results are doubtful; see the notes after them.", "structure": {"cell": {"a": 9.499, "b": 8.376, "c": 4.97}, "sites": [["Li", "4a", 0.1017, 0.0521, 0], ["Li", "4a", 0.1256, 0.6397, 0.4911], ["Li", "4a", 0.1491, 0.4492, 0.9968], ["Cr", "4a", 0.1286, 0.2606, 0.4975], ["F", "4a", 0.0101, 0.4167, 0.6733], ["F", "4a", 0.022, 0.2559, 0.1714], ["F", "4a", 0.0229, 0.0924, 0.6528], ["F", "4a", 0.23, 0.4398, 0.3513], ["F", "4a", 0.2397, 0.2666, 0.8167], ["F", "4a", 0.249, 0.1111, 0.3167]], "relaxed_in": "r²SCAN+U (U = 1 eV on Cr)", "starting_structure": "a calculated one from the Materials Cloud three-dimensional crystals database, as copied in the data set Massive Atomic Diversity"}, "values": {"electron_mass_mₑ": null, "hole_mass_mₑ": null}, "ground_state": {"method": "r²SCAN+U", "program": "dft", "energy_above_hull_meV_per_atom": 0, "magnetic_order": "antiferromagnetic", "kind_of_order_is_decided_in_this_method": false}, "notes_on_the_results": {"notes": ["Electrons, whose edge lies at the zone-boundary point k = (0, 0.5, 0.5): 110 mₑ along c, 140 along a and 160 along b, with a harmonic mean of 130. Their density-of-states mass, with all bands and valleys, is 31.9 mₑ. At the edge's own wavevector, the next band of its spin lies 0.03 eV higher. Among the states within 0.1 eV of the edge, that vertical distance falls to zero.", "Holes, whose edge lies at the zone-boundary point k = (0, 0.5, 0.5): 25.8 mₑ along a, 26.7 along c and 2300 along b, with a harmonic mean of 39.2. Their density-of-states mass, with all bands and valleys, is 22.4 mₑ. At the edge's own wavevector, the next band of its spin lies 0.01 eV lower. Among the states within 0.1 eV of the edge, that vertical distance falls to zero.", "These masses aren't settled, since they fail our usual checks: the electrons' interpolated slopes are too far from the calculated ones.", "The remaining notes are on the crystal's structure and ground state.", "The magnetic order is undecided, since the lowest states are too close to rank with confidence."]}, "run_times": {"this_property": ["r²SCAN+U single point with band energies, 4 runs (40 atoms, 108 k-points, spin-polarised): from 2.8 min (bands at 24 k-points) to 9.4 min (bands at 320 k-points) on 16 vCPUs, summing to 24 min.", "BoltzTraP2, band interpolation and Boltzmann transport (40 atoms, 20 bands, 48 irreducible k-points): 6 s on 4 vCPUs (AMD EPYC).", "Together these used 6.4 vCPU-hours."]}}